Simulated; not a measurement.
{"formula": "CaHfGe2O7", "space_group": "C2", "property": "Seebeck coefficient against doping and temperature", "of": {"carriers": "electrons"}, "method": {"name": "Boltzmann equation at a constant relaxation time, on HSE06's bands with spin–orbit coupling, as our own script fitted them to its levels and r²SCAN's", "program": "The DFT code and BoltzTraP2 26.3.1", "known_error": "In our only tests with gaps over 1 eV in r²SCAN, on three oxides and TiCoSb, whose gaps reach 2.2 eV, it fell short of all 14 measured coefficients, typically by a third."}, "notes": ["BoltzTraP2 interpolated the bands from 217 k-points that symmetry leaves distinct, and misses further points near the edges by about 1 meV.", "Each mass is that of one parabolic band with as many electrons and the same conductivity or Seebeck coefficient.", "The values without an axis are for grains of all orientations side by side. In so low a symmetry the axes are the conductivity's principal ones, which are found anew at each doping and temperature.", "While one sign of carrier conducts, the coefficient depends on how the relaxation time changes with energy, and not on its length. The second set of values has scattering in proportion to the density of states, which in doped crystals missed measurements by more, nearly always falling short, and sometimes had the wrong sign.", "The highest power factor is sought among the dopings of 10¹⁷ to 10²¹ per cm³ that give the coefficient the carriers' own sign, and leave the Fermi level within 0.5 eV of the gap.", "Doping only moves the Fermi level in the static crystal's bands, which is crude at 10²¹ per cm³. Phonon drag and polarons are left out, and whether the crystal can be so doped or so heated isn't calculated.", "The remaining notes are on the crystal's structure and ground state.", "The gap in r²SCAN is typically 20 to 30% too narrow, by our tests."], "caution": "Some of these results are doubtful; see the notes after them.", "values": {"net_doping_per_cm3": [1e+18, 1e+19, 1e+20, 1e+21], "seebeck_coefficient_microvolt_per_K": {"300 K": [-391, -202, -63, null], "600 K": [-482, -287, -116, null], "900 K": [-536, -339, -157, null]}, "seebeck_coefficient_with_scattering_by_density_of_states_microvolt_per_K": {"300 K": [-341, -159, -39, null], "600 K": [-432, -238, -78, null], "900 K": [-483, -288, -111, null]}, "seebeck_coefficient_by_axis_microvolt_per_K": {"best conducting": {"300 K": [-392, -202, -63, null], "600 K": [-482, -287, -117, null], "900 K": [-537, -340, -159, null]}, "second": {"300 K": [-391, -202, -63, null], "600 K": [-482, -286, -116, null], "900 K": [-535, -339, -157, null]}, "third": {"300 K": [-391, -202, -63, null], "600 K": [-481, -286, -116, null], "900 K": [-535, -338, -156, null]}}, "conductivity_over_relaxation_time_1e18_per_ohm_m_s": {"300 K": [0.061, 0.61, 5.7, null], "600 K": [0.059, 0.59, 5.6, null], "900 K": [0.057, 0.56, 5.4, null]}, "conductivity_over_relaxation_time_by_axis_1e18_per_ohm_m_s": {"best conducting": {"300 K": [0.067, 0.67, 6.3, null], "600 K": [0.065, 0.65, 6.2, null], "900 K": [0.063, 0.63, 6.0, null]}, "second": {"300 K": [0.06, 0.6, 5.6, null], "600 K": [0.058, 0.58, 5.5, null], "900 K": [0.056, 0.55, 5.3, null]}, "third": {"300 K": [0.056, 0.55, 5.2, null], "600 K": [0.054, 0.53, 5.1, null], "900 K": [0.051, 0.51, 4.9, null]}}, "fermi_level_above_the_conduction_band_bottom_eV": {"300 K": [-0.05, 0.02, 0.16, null], "600 K": [-0.16, -0.03, 0.15, null], "900 K": [-0.29, -0.11, 0.12, null]}, "conductivity_mass_in_electron_masses": {"300 K": [0.46, 0.46, 0.49, null], "600 K": [0.48, 0.48, 0.5, null], "900 K": [0.5, 0.5, 0.52, null]}, "seebeck_mass_in_electron_masses": {"300 K": [0.45, 0.45, 0.46, null], "600 K": [0.46, 0.46, 0.47, null], "900 K": [0.46, 0.46, 0.47, null]}, "highest_power_factor_over_relaxation_time_1e10_W_per_m_K2_s": {"300 K": 2.8, "600 K": 7.6, "900 K": 14}, "doping_at_that_power_factor_per_cm3": {"300 K": 3e+19, "600 K": 7e+19, "900 K": 1e+20}, "seebeck_coefficient_at_that_power_factor_microvolt_per_K": {"300 K": -131, "600 K": -135, "900 K": -139}, "gap_of_these_bands_eV": 5.89}, "structure": {"cell": {"a": 6.995, "b": 8.765, "c": 4.871, "beta": 101.55}, "sites": [["Ca", "2a", 0, 0, 0], ["Hf", "2a", 0, 0.6055, 0], ["Ge", "4c", 0.2196, 0.2814, 0.42], ["O", "2b", 0, 0.2098, 0.5], ["O", "4c", 0.1109, 0.7907, 0.2673], ["O", "4c", 0.1874, 0.4514, 0.2303], ["O", "4c", 0.2299, 0.6336, 0.7959]], "relaxed_in": "r²SCAN", "starting_structure": "a calculated one from the Open Quantum Materials Database"}, "ground_state": {"method": "r²SCAN", "program": "dft", "energy_above_hull_meV_per_atom": 0, "magnetic_order": "none"}, "notes_on_the_results": {"notes": ["The bands are r²SCAN's, corrected by a fit to HSE06's own levels at 48 k-points. Near the edges the fit misses a point that is left out of it by about 2 meV, on average.", "The bands have a gap of 5.89 eV, against a gap of 4.74 eV in r²SCAN with spin–orbit coupling.", "Within 0.3 eV of their bottom, the conduction bands have minima at Γ (one valley).", "A null Seebeck coefficient at one doping is where the Fermi level would lie over 0.5 eV beyond the gap, which wasn't calculated."]}, "run_times": {"this_property": ["r²SCAN+SOC single point with band energies, 5 runs (11 atoms, 75 k-points): from 15 s (bands at 11 k-points) to 32 s (bands at 81 k-points) on 16 vCPUs (AMD EPYC), summing to 1.8 min.", "Gaussian-process model of a hybrid's correction to the bands, 3 runs: 2 to 3 s each on 4 vCPUs (AMD EPYC), summing to 7 s.", "HSE06+SOC single point with band energies, 2 runs (11 atoms, 24 k-points, light settings): 88 s (bands at 16 k-points) and 1.9 min (bands at 21 k-points) on 16 vCPUs (AMD EPYC).", "BoltzTraP2, band interpolation and Boltzmann transport (11 atoms, 18 bands, 217 irreducible k-points): 13 s on 4 vCPUs (AMD EPYC).", "BoltzTraP2, band interpolation and search for valleys (11 atoms, 18 bands, 217 irreducible k-points): 4 s on 4 vCPUs (AMD EPYC).", "Together these used 84 vCPU-minutes."]}}